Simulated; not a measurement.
{"formula": "La3NiSi3", "space_group": "C2/m", "property": "Bader charges", "method": {"name": "r²SCAN, with Bader's analysis of the density", "program": "our DFT code", "known_error": "In our tests on over 100 crystals, our DFT code's and VASP's mean charges of an element differed by 0.01 e in the median, and by about 0.3 e at most, in perchlorates, where our DFT code's match a calculation with all the electrons."}, "notes": ["Sites are numbered by element in the order of the structure's list, and are given only where an element's atoms differ by 0.05 e or more.", "A Bader charge is not an oxidation state: in a salt it's usually smaller, and in an alloy it also counts how the atoms share the space.", "Our own script averages the atoms' charges, and gives any maximum of the density on a bond between two like atoms of a non-metal or metalloid to those atoms.", "Electrons between the atoms, as in an electride, count as an atom's unless the density has a maximum there.", "The remaining notes are on the crystal's structure and ground state.", "r²SCAN can give a metal moments that are too large, or that the real one lacks, and can choose the wrong order."], "caution": "The crystal's structure or ground state is in some doubt; see the notes after the results.", "structure": {"cell": {"a": 11.502, "b": 4.258, "c": 14.097, "beta": 110.45}, "sites": [["La", "4i", 0.0261, 0, 0.3905], ["La", "4i", 0.1093, 0, 0.9193], ["La", "4i", 0.2506, 0, 0.232], ["Ni", "4i", 0.2691, 0, 0.6105], ["Si", "4i", 0.3127, 0, 0.4585], ["Si", "4i", 0.4053, 0, 0.924], ["Si", "4i", 0.4461, 0, 0.7624]], "relaxed_in": "r²SCAN", "starting_structure": "a calculated one from the Alexandria database"}, "values": {"mean_charges_e": {"La": 1.25, "Ni": -0.78, "Si": -0.99}, "charges_of_unlike_sites_e": {"La1": 1.34, "La2": 1.17, "La3": 1.24, "Si1": -0.61, "Si2": -1.19, "Si3": -1.16}, "mean_basin_volumes_Å3": {"La": 24.4, "Ni": 16.8, "Si": 23.9}}, "ground_state": {"method": "r²SCAN", "program": "our DFT code", "energy_above_hull_meV_per_atom": 44, "magnetic_order": "antiferromagnetic"}, "notes_on_the_results": {"notes": ["The remaining notes are on the crystal's structure and ground state.", "Another structure of this formula, one from the Materials Project in space group Imm2, lies 16 meV per atom below the crystal."]}, "run_times": {"this_property": ["Our DFT code, r²SCAN single point with Bader charges, 2 runs (28 atoms, 144 k-points, spin-polarised): 2.1 to 5.0 min each on 16 vCPUs."]}}